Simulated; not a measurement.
{"series": "Core levels after adsorption of BCl3 on the close-packed faces of bare metals", "what_changes": "the metal", "about": "These values are gathered from the members' own records, and the series may have further members that aren't given here. A pair of members is compared in the methods that have both. The methods disagree on it if two put it in opposite orders, each by more than any stated margin, and it's otherwise too close to tell if one is within that margin. Signs are counted likewise. A percentage is null where the mean size is within the margin. Agreement between methods doesn't show that they're right.", "quantities": [{"quantity": "B 1s binding energy from the Fermi level, in eV", "methods_and_checks": ["Plane-wave PAW DFT in VASP 6.6.1, as the difference of total energies with and without a core hole, corrected on a surface for the hole's periodic images. Each functional takes the same structure, which r²SCAN+rVV10 in our DFT code relaxed, mostly from a learned potential's proposal. Each element's binding energies are tied to one measured line, so the functionals' agreement on their size shows little, and it's their changes between members that test them. The runs have a frozen core, and on our test molecules r²SCAN's 2p shifts of Al, Si, P and S were on average 6 to 7% larger than all-electron PySCF's, by up to 0.6 eV, and some metals' were off by as large a share or more. A small shift whose initial- and final-state parts nearly cancel can be off by a larger one. A member with unlike atoms of an element gives the sort that its note names. Unless the quantity names an element, that atom can be of another element from one member to the next, as the one that binds comes first. Outside metals each face has its own zero, its vacuum level, so a change of binding energy between faces includes that of their potentials, and spectra wouldn't show it as it stands. Members can differ in their site and coverage, and their own records have the known errors."], "members": [{"member": "bare Al(111)", "note": "1s of B in BCl3, bonded to 3 Cl, and to Al of the surface; its sort is unchecked against measurements", "r²SCAN": 191.04, "RPBE": 191.33, "PBEsol": 191.35}, {"member": "bare Co(0001)", "note": "1s of B in BCl3, bonded to 3 Cl, and to 3 Co of the surface; its sort is unchecked against measurements", "r²SCAN": 191.5, "RPBE": 191.81, "PBEsol": 191.76}, {"member": "bare Cu(111)", "note": "1s of B in BCl3, bonded to 3 Cl, and to 3 Cu of the surface; its sort is unchecked against measurements", "r²SCAN": 191.44, "RPBE": 191.74, "PBEsol": 191.71}, {"member": "bare Mo(110)", "note": "1s of B in BCl3, bonded to 3 Cl, and to 3 Mo of the surface; its sort is unchecked against measurements", "r²SCAN": 191.7, "RPBE": 191.97, "PBEsol": 191.92}, {"member": "bare Ru(0001)", "note": "1s of B in BCl3, bonded to 3 Cl, and to 3 Ru of the surface; its sort is unchecked against measurements", "r²SCAN": 191.76, "RPBE": 192.0, "PBEsol": 191.94}, {"member": "bare Rh(111)", "note": "1s of B in BCl3, bonded to 3 Cl, and to Rh of the surface; its sort is unchecked against measurements", "r²SCAN": 190.91, "RPBE": 191.21, "PBEsol": 191.14}, {"member": "bare W(110)", "note": "1s of B in BCl3, bonded to 3 Cl, and to 3 W of the surface; its sort is unchecked against measurements", "r²SCAN": 191.78, "RPBE": 192.05, "PBEsol": 192.0}, {"member": "bare Ir(111)", "note": "1s of B in BCl3, bonded to 3 Cl, and to Ir of the surface; its sort is unchecked against measurements", "r²SCAN": 190.79, "RPBE": 191.11, "PBEsol": 191.05}], "agreement": {"margin": 0.1, "all methods": {"on_each_member's_sign": {"agree": 8, "disagree": 0}, "on_each_pair's_order": {"agree": 23, "disagree": 0, "too_close_to_tell": 5}}, "RPBE against r²SCAN": {"on_each_member's_sign": {"agree": 8, "disagree": 0}, "on_each_pair's_order": {"agree": 23, "disagree": 0, "too_close_to_tell": 5}, "mean_difference": 0.288, "mean_absolute_difference_as_percent_of_the_mean_size": 0.2, "mean_absolute_difference_in_changes_between_members_as_percent_of_their_mean_size": 6.5}, "PBEsol against r²SCAN": {"on_each_member's_sign": {"agree": 8, "disagree": 0}, "on_each_pair's_order": {"agree": 23, "disagree": 0, "too_close_to_tell": 5}, "mean_difference": 0.244, "mean_absolute_difference_as_percent_of_the_mean_size": 0.1, "mean_absolute_difference_in_changes_between_members_as_percent_of_their_mean_size": 9.9}}}, {"quantity": "shift from free BCl3's B bonded to 3 Cl, in eV", "methods_and_checks": ["Plane-wave PAW DFT in VASP 6.6.1, as the difference of total energies with and without a core hole, corrected on a surface for the hole's periodic images. Each functional takes the same structure, which r²SCAN+rVV10 in our DFT code relaxed, mostly from a learned potential's proposal. Each element's binding energies are tied to one measured line, so the functionals' agreement on their size shows little, and it's their changes between members that test them. The runs have a frozen core, and on our test molecules r²SCAN's 2p shifts of Al, Si, P and S were on average 6 to 7% larger than all-electron PySCF's, by up to 0.6 eV, and some metals' were off by as large a share or more. A small shift whose initial- and final-state parts nearly cancel can be off by a larger one. A member with unlike atoms of an element gives the sort that its note names. Unless the quantity names an element, that atom can be of another element from one member to the next, as the one that binds comes first. Outside metals each face has its own zero, its vacuum level, so a change of binding energy between faces includes that of their potentials, and spectra wouldn't show it as it stands. Members can differ in their site and coverage, and their own records have the known errors."], "members": [{"member": "bare Al(111)", "note": "1s of B in BCl3, bonded to 3 Cl, and to Al of the surface; counted from free BCl3's B bonded to 3 Cl; its sort is unchecked against measurements", "r²SCAN": -4.88, "RPBE": -4.68, "PBEsol": -4.53}, {"member": "bare Co(0001)", "note": "1s of B in BCl3, bonded to 3 Cl, and to 3 Co of the surface; counted from free BCl3's B bonded to 3 Cl; its sort is unchecked against measurements", "r²SCAN": -3.46, "RPBE": -3.39, "PBEsol": -3.12}, {"member": "bare Cu(111)", "note": "1s of B in BCl3, bonded to 3 Cl, and to 3 Cu of the surface; counted from free BCl3's B bonded to 3 Cl; its sort is unchecked against measurements", "r²SCAN": -3.69, "RPBE": -3.63, "PBEsol": -3.34}, {"member": "bare Mo(110)", "note": "1s of B in BCl3, bonded to 3 Cl, and to 3 Mo of the surface; counted from free BCl3's B bonded to 3 Cl; its sort is unchecked against measurements", "r²SCAN": -3.65, "RPBE": -3.56, "PBEsol": -3.32}, {"member": "bare Ru(0001)", "note": "1s of B in BCl3, bonded to 3 Cl, and to 3 Ru of the surface; counted from free BCl3's B bonded to 3 Cl; its sort is unchecked against measurements", "r²SCAN": -3.17, "RPBE": -3.12, "PBEsol": -2.86}, {"member": "bare Rh(111)", "note": "1s of B in BCl3, bonded to 3 Cl, and to Rh of the surface; counted from free BCl3's B bonded to 3 Cl; its sort is unchecked against measurements", "r²SCAN": -3.94, "RPBE": -3.81, "PBEsol": -3.55}, {"member": "bare W(110)", "note": "1s of B in BCl3, bonded to 3 Cl, and to 3 W of the surface; counted from free BCl3's B bonded to 3 Cl; its sort is unchecked against measurements", "r²SCAN": -3.28, "RPBE": -3.25, "PBEsol": -3.06}, {"member": "bare Ir(111)", "note": "1s of B in BCl3, bonded to 3 Cl, and to Ir of the surface; counted from free BCl3's B bonded to 3 Cl; its sort is unchecked against measurements", "r²SCAN": -3.62, "RPBE": -3.52, "PBEsol": -3.28}], "agreement": {"margin": 0.1, "all methods": {"on_each_member's_sign": {"agree": 8, "disagree": 0}, "on_each_pair's_order": {"agree": 24, "disagree": 0, "too_close_to_tell": 4}}, "RPBE against r²SCAN": {"on_each_member's_sign": {"agree": 8, "disagree": 0}, "on_each_pair's_order": {"agree": 25, "disagree": 0, "too_close_to_tell": 3}, "mean_difference": 0.0912, "mean_absolute_difference_as_percent_of_the_mean_size": 2.5, "mean_absolute_difference_in_changes_between_members_as_percent_of_their_mean_size": 10.8}, "PBEsol against r²SCAN": {"on_each_member's_sign": {"agree": 8, "disagree": 0}, "on_each_pair's_order": {"agree": 24, "disagree": 0, "too_close_to_tell": 4}, "mean_difference": 0.329, "mean_absolute_difference_as_percent_of_the_mean_size": 8.9, "mean_absolute_difference_in_changes_between_members_as_percent_of_their_mean_size": 9.1}}}, {"quantity": "Cl 2p3/2 binding energy from the Fermi level, in eV", "methods_and_checks": ["Plane-wave PAW DFT in VASP 6.6.1, as the difference of total energies with and without a core hole, corrected on a surface for the hole's periodic images. Each functional takes the same structure, which r²SCAN+rVV10 in our DFT code relaxed, mostly from a learned potential's proposal. Each element's binding energies are tied to one measured line, so the functionals' agreement on their size shows little, and it's their changes between members that test them. The runs have a frozen core, and on our test molecules r²SCAN's 2p shifts of Al, Si, P and S were on average 6 to 7% larger than all-electron PySCF's, by up to 0.6 eV, and some metals' were off by as large a share or more. A small shift whose initial- and final-state parts nearly cancel can be off by a larger one. A member with unlike atoms of an element gives the sort that its note names. Unless the quantity names an element, that atom can be of another element from one member to the next, as the one that binds comes first. Outside metals each face has its own zero, its vacuum level, so a change of binding energy between faces includes that of their potentials, and spectra wouldn't show it as it stands. Members can differ in their site and coverage, and their own records have the known errors."], "members": [{"member": "bare Al(111)", "note": "2p3/2 of Cl in BCl3, bonded to B, and to Al of the surface; its sort is unchecked against measurements", "r²SCAN": 199.41, "RPBE": 199.42, "PBEsol": 199.48}, {"member": "bare Co(0001)", "note": "2p3/2 of Cl in BCl3, bonded to B, and to Co of the surface; its sort is unchecked against measurements", "r²SCAN": 199.0, "RPBE": 199.17, "PBEsol": 199.17}, {"member": "bare Cu(111)", "note": "2p3/2 of Cl in BCl3, bonded to B, and to Cu of the surface; its sort is unchecked against measurements", "r²SCAN": 199.15, "RPBE": 199.18, "PBEsol": 199.16}, {"member": "bare Mo(110)", "note": "2p3/2 of Cl in BCl3, bonded to B, and to Mo of the surface; its sort is unchecked against measurements", "r²SCAN": 199.74, "RPBE": 199.74, "PBEsol": 199.74}, {"member": "bare Ru(0001)", "note": "2p3/2 of Cl in BCl3, bonded to B, and to Ru of the surface; its sort is unchecked against measurements", "r²SCAN": 199.29, "RPBE": 199.3, "PBEsol": 199.3}, {"member": "bare Rh(111)", "note": "2p3/2 of Cl in BCl3, bonded to B, and to Rh of the surface; its sort is unchecked against measurements", "r²SCAN": 199.04, "RPBE": 199.07, "PBEsol": 199.06}, {"member": "bare W(110)", "note": "2p3/2 of Cl in BCl3, bonded to B, and to W of the surface; its sort is unchecked against measurements", "r²SCAN": 199.7, "RPBE": 199.73, "PBEsol": 199.74}, {"member": "bare Ir(111)", "note": "2p3/2 of Cl in BCl3, bonded to B, and to Ir of the surface; its sort is unchecked against measurements", "r²SCAN": 198.65, "RPBE": 198.73, "PBEsol": 198.75}], "agreement": {"margin": 0.1, "all methods": {"on_each_member's_sign": {"agree": 8, "disagree": 0}, "on_each_pair's_order": {"agree": 24, "disagree": 0, "too_close_to_tell": 4}}, "RPBE against r²SCAN": {"on_each_member's_sign": {"agree": 8, "disagree": 0}, "on_each_pair's_order": {"agree": 25, "disagree": 0, "too_close_to_tell": 3}, "mean_difference": 0.045, "mean_absolute_difference_as_percent_of_the_mean_size": 0.0, "mean_absolute_difference_in_changes_between_members_as_percent_of_their_mean_size": 12.9}, "PBEsol against r²SCAN": {"on_each_member's_sign": {"agree": 8, "disagree": 0}, "on_each_pair's_order": {"agree": 24, "disagree": 0, "too_close_to_tell": 4}, "mean_difference": 0.0525, "mean_absolute_difference_as_percent_of_the_mean_size": 0.0, "mean_absolute_difference_in_changes_between_members_as_percent_of_their_mean_size": 14.9}}}, {"quantity": "shift from free BCl3's Cl bonded to B, in eV", "methods_and_checks": ["Plane-wave PAW DFT in VASP 6.6.1, as the difference of total energies with and without a core hole, corrected on a surface for the hole's periodic images. Each functional takes the same structure, which r²SCAN+rVV10 in our DFT code relaxed, mostly from a learned potential's proposal. Each element's binding energies are tied to one measured line, so the functionals' agreement on their size shows little, and it's their changes between members that test them. The runs have a frozen core, and on our test molecules r²SCAN's 2p shifts of Al, Si, P and S were on average 6 to 7% larger than all-electron PySCF's, by up to 0.6 eV, and some metals' were off by as large a share or more. A small shift whose initial- and final-state parts nearly cancel can be off by a larger one. A member with unlike atoms of an element gives the sort that its note names. Unless the quantity names an element, that atom can be of another element from one member to the next, as the one that binds comes first. Outside metals each face has its own zero, its vacuum level, so a change of binding energy between faces includes that of their potentials, and spectra wouldn't show it as it stands. Members can differ in their site and coverage, and their own records have the known errors."], "members": [{"member": "bare Al(111)", "note": "2p3/2 of Cl in BCl3, bonded to B, and to Al of the surface; counted from free BCl3's Cl bonded to B; its sort is unchecked against measurements", "r²SCAN": -3.4, "RPBE": -3.39, "PBEsol": -3.28}, {"member": "bare Co(0001)", "note": "2p3/2 of Cl in BCl3, bonded to B, and to Co of the surface; counted from free BCl3's Cl bonded to B; its sort is unchecked against measurements", "r²SCAN": -2.86, "RPBE": -2.83, "PBEsol": -2.6}, {"member": "bare Cu(111)", "note": "2p3/2 of Cl in BCl3, bonded to B, and to Cu of the surface; counted from free BCl3's Cl bonded to B; its sort is unchecked against measurements", "r²SCAN": -2.88, "RPBE": -2.99, "PBEsol": -2.78}, {"member": "bare Mo(110)", "note": "2p3/2 of Cl in BCl3, bonded to B, and to Mo of the surface; counted from free BCl3's Cl bonded to B; its sort is unchecked against measurements", "r²SCAN": -2.51, "RPBE": -2.6, "PBEsol": -2.38}, {"member": "bare Ru(0001)", "note": "2p3/2 of Cl in BCl3, bonded to B, and to Ru of the surface; counted from free BCl3's Cl bonded to B; its sort is unchecked against measurements", "r²SCAN": -2.54, "RPBE": -2.62, "PBEsol": -2.39}, {"member": "bare Rh(111)", "note": "2p3/2 of Cl in BCl3, bonded to B, and to Rh of the surface; counted from free BCl3's Cl bonded to B; its sort is unchecked against measurements", "r²SCAN": -2.71, "RPBE": -2.74, "PBEsol": -2.52}, {"member": "bare W(110)", "note": "2p3/2 of Cl in BCl3, bonded to B, and to W of the surface; counted from free BCl3's Cl bonded to B; its sort is unchecked against measurements", "r²SCAN": -2.26, "RPBE": -2.37, "PBEsol": -2.21}, {"member": "bare Ir(111)", "note": "2p3/2 of Cl in BCl3, bonded to B, and to Ir of the surface; counted from free BCl3's Cl bonded to B; its sort is unchecked against measurements", "r²SCAN": -2.66, "RPBE": -2.7, "PBEsol": -2.48}], "agreement": {"margin": 0.1, "all methods": {"on_each_member's_sign": {"agree": 8, "disagree": 0}, "on_each_pair's_order": {"agree": 22, "disagree": 0, "too_close_to_tell": 6}}, "RPBE against r²SCAN": {"on_each_member's_sign": {"agree": 8, "disagree": 0}, "on_each_pair's_order": {"agree": 22, "disagree": 0, "too_close_to_tell": 6}, "mean_difference": -0.0525, "mean_absolute_difference_as_percent_of_the_mean_size": 2.3, "mean_absolute_difference_in_changes_between_members_as_percent_of_their_mean_size": 16.6}, "PBEsol against r²SCAN": {"on_each_member's_sign": {"agree": 8, "disagree": 0}, "on_each_pair's_order": {"agree": 22, "disagree": 0, "too_close_to_tell": 6}, "mean_difference": 0.147, "mean_absolute_difference_as_percent_of_the_mean_size": 5.4, "mean_absolute_difference_in_changes_between_members_as_percent_of_their_mean_size": 19.6}}}, {"quantity": "shift from the substrate's own line, of a surface atom that the species has changed, in eV", "methods_and_checks": ["Plane-wave PAW DFT in VASP 6.6.1, as the difference of total energies with and without a core hole, corrected on a surface for the hole's periodic images. Each functional takes the same structure, which r²SCAN+rVV10 in our DFT code relaxed, mostly from a learned potential's proposal. Each element's binding energies are tied to one measured line, so the functionals' agreement on their size shows little, and it's their changes between members that test them. The runs have a frozen core, and on our test molecules r²SCAN's 2p shifts of Al, Si, P and S were on average 6 to 7% larger than all-electron PySCF's, by up to 0.6 eV, and some metals' were off by as large a share or more. A small shift whose initial- and final-state parts nearly cancel can be off by a larger one. A member with unlike atoms of an element gives the sort that its note names. Unless the quantity names an element, that atom can be of another element from one member to the next, as the one that binds comes first. Outside metals each face has its own zero, its vacuum level, so a change of binding energy between faces includes that of their potentials, and spectra wouldn't show it as it stands. Members can differ in their site and coverage, and their own records have the known errors."], "members": [{"member": "bare Al(111)", "note": "2p3/2 of surface Al bonded to 9 Al, and to B of the species; its sort is unchecked against measurements", "r²SCAN": -0.26, "RPBE": -0.19, "PBEsol": -0.17}, {"member": "bare Co(0001)", "note": "2p3/2 of surface Co bonded to 9 Co, and to B and Cl of the species; its own record has a doubt; its sort is unchecked against measurements", "r²SCAN": -0.11, "RPBE": -0.11, "PBEsol": -0.11}, {"member": "bare Cu(111)", "note": "2p3/2 of surface Cu bonded to 9 Cu, and to B and Cl of the species; its sort is unchecked against measurements", "r²SCAN": -0.01, "RPBE": -0.02, "PBEsol": -0.01}, {"member": "bare Mo(110)", "note": "3d5/2 of surface Mo bonded to 10 Mo, and to Cl and B of the species; its sort is unchecked against measurements", "r²SCAN": -0.03, "RPBE": -0.05, "PBEsol": -0.04}, {"member": "bare Ru(0001)", "note": "3d5/2 of surface Ru bonded to 9 Ru, and to B and Cl of the species; its sort is unchecked against measurements", "r²SCAN": -0.25, "RPBE": -0.23, "PBEsol": -0.21}, {"member": "bare Rh(111)", "note": "3d5/2 of surface Rh bonded to 9 Rh, and to B of the species; its sort is unchecked against measurements", "r²SCAN": -0.17, "RPBE": -0.19, "PBEsol": -0.22}, {"member": "bare W(110)", "note": "4f7/2 of surface W bonded to 10 W, and to Cl and B of the species; its sort is unchecked against measurements", "r²SCAN": -0.02, "RPBE": -0.02, "PBEsol": -0.01}, {"member": "bare Ir(111)", "note": "4f7/2 of surface Ir bonded to 9 Ir, and to B of the species; its sort is unchecked against measurements", "r²SCAN": -0.44, "RPBE": -0.43, "PBEsol": -0.44}], "agreement": {"margin": 0.1, "all methods": {"on_each_member's_sign": {"agree": 5, "disagree": 0, "too_close_to_tell": 3}, "on_each_pair's_order": {"agree": 16, "disagree": 0, "too_close_to_tell": 12}}, "RPBE against r²SCAN": {"on_each_member's_sign": {"agree": 5, "disagree": 0, "too_close_to_tell": 3}, "on_each_pair's_order": {"agree": 17, "disagree": 0, "too_close_to_tell": 11}, "mean_difference": 0.00625, "mean_absolute_difference_as_percent_of_the_mean_size": 11.6, "mean_absolute_difference_in_changes_between_members_as_percent_of_their_mean_size": 18.1}, "PBEsol against r²SCAN": {"on_each_member's_sign": {"agree": 5, "disagree": 0, "too_close_to_tell": 3}, "on_each_pair's_order": {"agree": 16, "disagree": 0, "too_close_to_tell": 12}, "mean_difference": 0.01, "mean_absolute_difference_as_percent_of_the_mean_size": 15.5, "mean_absolute_difference_in_changes_between_members_as_percent_of_their_mean_size": 25.6}}}]}